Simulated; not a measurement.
{"formula": "CaBi2PdO6", "space_group": "R3", "property": "surface energy and band edges", "of": {"face": "(1 0 -1 1)", "terminations": ["Ca, with O at 0.77 Å beneath it as cut", "O, with Bi at 0.17 Å beneath it as cut"]}, "method": {"name": "r²SCAN on a slab", "program": "dft"}, "notes": ["The cut breaks 10.1 Bi–O (2.32 to 2.49 Å) and 10.1 Ca–O (2.22 to 2.36 Å) bonds per nm², for the two new faces together.", "The slab's two sides differ, so its energy and stress are their means, and any pair of numbers is in the order of the terminations.", "The slab is bare and stoichiometric. A learned potential (PET-OMat) chose its cut.", "The values leave out spin–orbit coupling.", "The remaining notes are on the crystal's structure and ground state.", "In our tests on compounds of Rh, Ir, Pd, Pt or Au with oxygen or a halogen, the gap in r²SCAN was typically 30 to 50% narrower than HSE06's, which may itself be too wide."], "caution": "Some of these results are doubtful; see the notes after them.", "values": {"mean_surface_energy_J_per_m2": null, "ionisation_energy_eV": null, "electron_affinity_eV": null}, "structure": {"cell": {"a": 5.8, "c": 14.47}, "sites": [["Ca", "3a", 0, 0, 0], ["Bi", "3a", 0, 0, 0.2189], ["Bi", "3a", 0, 0, 0.7254], ["Pd", "3a", 0, 0, 0.5151], ["O", "9b", 0.0062, 0.4121, 0.7779], ["O", "9b", 0.0457, 0.7636, 0.602]], "relaxed_in": "r²SCAN", "starting_structure": "a calculated one from the Alexandria database", "slab": {"atoms": 50, "thickness_A": 23.7, "surface_cell": {"a": 5.8, "b": 5.87, "gamma": 119.6}}}, "ground_state": {"method": "r²SCAN", "program": "dft", "energy_above_hull_meV_per_atom": 58, "magnetic_order": "none"}, "notes_on_the_results": {"notes": ["As cut, the slab has an electric field inside, from a polar cut or from charge that passes between its sides, and it wasn't relaxed. Another termination of this face needn't have one. Such a field tilts a slab's levels, and makes its energy depend on its thickness. So its figures are unreliable, and none is given as a value."], "on_the_method": {"known_error": "None applies, since it gives no value."}}, "run_times": {"this_property": ["The learned potential PET-OMat, first guess at the structure, which DFT may not use (10 atoms): 9 s on 4 vCPUs (AMD EPYC).", "The learned potential PET-OMat, screening and relaxations of candidate slabs, 4 runs (at most 128 atoms): from 68 s (1 face) to 6.5 min (14 faces) on 16 vCPUs, summing to 12 min.", "r²SCAN single point, 22 runs: from 12 s (20 atoms, 72 k-points) to 13 min (100 atoms, 60 k-points, cell with vacuum) on 16 vCPUs, summing to 59 min.", "r²SCAN single point, 8 runs: from 11 s (10 atoms, 108 k-points) to 38 s (10 atoms, 225 k-points) on 4 vCPUs (AMD EPYC), summing to 2.9 min.", "r²SCAN relaxation in a fixed cell, 7 runs (cell with vacuum): from 20 s (30 atoms, 9 k-points, 7 steps) to 8.9 min (100 atoms, 28 k-points, 8 steps) on 16 vCPUs, summing to 16 min.", "r²SCAN single point with band energies, 3 runs (cell with vacuum): from 91 s (50 atoms, 25 k-points, bands at 38 k-points) to 11 min (100 atoms, 60 k-points, bands at 22 k-points) on 16 vCPUs, summing to 14 min.", "r²SCAN single point with band energies, 2 runs (10 atoms, bands at 1 k-point): 8 s (4×4×4 k-mesh) and 9 s (5×5×5 k-mesh) on 4 vCPUs (AMD EPYC).", "HSE06 single point with band energies (10 atoms, 5×5×5 k-mesh, bands at 3 k-points): 27 s on 16 vCPUs (AMD EPYC).", "HSE06 single point, 2 runs (cell with vacuum): 41 s (30 atoms, 9 k-points) and 69 s (40 atoms, 6 k-points) on 16 vCPUs (AMD EPYC).", "Together these used 28 vCPU-hours.", "These runs were for 6 cuts of its faces together."]}}